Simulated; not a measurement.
{"formula": "Sr3Pd20Ge6", "space_group": "Fm-3m", "property": "optical response and colour of a metal", "method": {"name": "r²SCAN", "program": "dft", "known_error": "In our tests on 21 metals, its reflectance near 633 nm missed the measured one by 4 percentage points in the median, but by 19 to 28 in copper, TiN and AuAl₂, and in an earlier test by 38 in VN."}, "notes": ["The spectrum is that of independent particles, without local fields or spin–orbit coupling. The free electrons' damping isn't calculated, but taken as 0.1 eV. The transitions between bands are smeared by 0.1 eV, and their lifetimes, which would smooth peaks and dips, are left out.", "A reflectance is a flat surface's at normal incidence, and the colour is that of its mirror reflection in daylight. They and ε are means over polarisations. The film is free-standing and has that mean ε, and the sunlight is AM1.5G. The sphere is far smaller than the wavelength, and a value for a range is a mean over photon energy.", "The lowest plasmon is taken as the first energy at which ε₁ rises through zero with an ε₂ under 2, or under 5 if that zero is sharp. The strongest peak of energy loss can lie far higher. Over 8 eV ε₁ often grazes zero, so the plasmon can be many eV wide, and another zero could have counted. Its energy hasn't been tested against measurement."], "structure": {"cell": {"a": 12.544}, "sites": [["Sr", "4a", 0, 0, 0], ["Sr", "8c", 0.25, 0.25, 0.25], ["Pd", "32f", 0.3858, 0.3858, 0.3858], ["Pd", "48h", 0, 0.1745, 0.1745], ["Ge", "24e", 0.2674, 0, 0]], "relaxed_in": "r²SCAN", "starting_structure": "a guess, made by putting other elements into another crystal's structure, and relaxing or resizing it with learned potentials"}, "values": {"unscreened_plasma_energy_of_free_electrons_eV": 3.13, "lowest_plasmon_eV": 23.04, "interband_onset_eV": null, "reflectance_percent": {"450 nm": 48, "550 nm": 48, "633 nm": 57, "650 nm": 58}, "permittivity_at_633_nm": {"ε1": -5.3, "ε2": 15}, "interband_ε2": {"0.5 eV": 30, "0.75 eV": 36, "1 eV": 34, "1.25 eV": 32, "1.5 eV": 23, "2 eV": 14, "3 eV": 10, "5 eV": 5.0}, "plasmonic_quality_−ε1/ε2_at_633_nm": 0.35, "colour_CIELAB": {"L*": 75, "a*": 7, "b*": 2, "C*": 7}, "sunlight_absorbed_by_an_opaque_piece_percent": 44, "daylight_through_a_10_nm_film_percent": 34, "absorption_of_a_small_sphere_in_water_um2_per_um3": {"400 to 700 nm": 21, "700 to 1350 nm": 5.4}, "mean_interband_ε2_from_800_to_2500_nm": 31}, "ground_state": {"method": "r²SCAN", "program": "dft", "energy_above_hull_meV_per_atom": 0, "magnetic_order": "none"}, "notes_on_the_results": {"notes": ["The mean ε₁ first rises through zero at 0.69 eV, but with an ε₂ of 35 that is too damped to count as a plasmon. The lowest zero that is sharp, or has little loss, is the plasmon at 23.04 eV.", "Up to 8 eV, the mean ε₂ of the transitions between bands has a local peak of 5.7 at 6.7 eV. It is already over 1 at 0.3 eV, the lowest energy that is looked at, so no onset is given. A clear window, in which it stays under 1 just above the plasmon, is looked for only where the plasmon lies under 5 eV.", "The absorption of a small sphere of it in water has no strong, clear peak between 0.5 and 5 eV, but rises to 75 μm² per μm³ by 5 eV. The sphere's plasmon needs ε₁ near −3.5 and a small ε₂."]}, "run_times": {"this_property": ["r²SCAN single point with independent-particle optics (29 atoms, 5×5×5 k-mesh, 500 bands, k·p interpolation between the k-points): 7.0 min on 4 vCPUs (Intel Xeon)."]}}